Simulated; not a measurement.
{"formula": "Ni2Fe3Cr(PO4)6", "space_group": "R3", "property": "magnetic ground state among collinear orders", "method": {"name": "r²SCAN+U (U = 2.4 eV on Ni, 2.5 eV on Fe and 1 eV on Cr)", "program": "dft", "known_error": "On oxides and halides with a U in our tests, it told rightly whether a magnet has a net moment or is an antiferromagnet in 158 of 184, missed measured ordered moments by 0.3 μB on average, and gave an order to 10 of 11 that really have none. Its competing phases and elements may have used any of our builds. Put on one zero, their energies agreed within 0.13 meV per atom in nine of ten, but about one magnetic run in fifty ended in another state."}, "notes": ["The moments are spins alone, and a site's is that within a sphere whose radius is about 0.4 of its atom's shortest bond.", "A label such as Ni1 counts that element's sites, in the structure's order.", "In our tests on oxides, the gap in r²SCAN with a U missed measured ones by 0.5 eV on average, and was about as often too wide as too narrow."], "caution": "Some of these results are doubtful; see the notes after them.", "values": {"magnetic_order": "ferrimagnetic", "kind_of_order_is_decided_in_this_method": false, "net_moment_μB_per_formula_unit": 6.0, "magnetisation_T": 0.16, "site_moments_μB": {"Ni1": 1.76, "Ni2": -1.77, "Fe1": 3.98, "Fe2": 4.0, "Fe3": -3.99, "Cr": 1.48, "O1": 0.08, "O2": -0.07, "O5": 0.06, "O6": -0.08, "O7": -0.09, "O8": 0.06}, "list_of_orders": [{"order": "the ground state's order (spins opposed in none of the Fe3–Ni2 pairs at 2.87 Å, none of the Fe1–Ni1 pairs at 2.91 Å, none of the Cr–Ni1 pairs at 2.91 Å and all of the Fe2–Ni2 pairs at 2.93 Å)", "energy_meV_per_magnetic_atom": -8.7}, {"order": "spins opposed in none of the Fe3–Ni2 pairs at 2.87 Å, none of the Fe1–Ni1 pairs at 2.91 Å, all of the Cr–Ni1 pairs at 2.91 Å and none of the Fe2–Ni2 pairs at 2.93 Å", "energy_meV_per_magnetic_atom": -8.7}, {"order": "spins opposed in none of the Fe3–Ni2 pairs at 2.87 Å, all of the Fe1–Ni1 pairs at 2.91 Å, all of the Cr–Ni1 pairs at 2.91 Å and all of the Fe2–Ni2 pairs at 2.93 Å", "energy_meV_per_magnetic_atom": -8.2}, {"order": "spins opposed in all of the Fe3–Ni2 pairs at 2.87 Å, none of the Fe1–Ni1 pairs at 2.91 Å, none of the Cr–Ni1 pairs at 2.91 Å and none of the Fe2–Ni2 pairs at 2.93 Å", "energy_meV_per_magnetic_atom": -7.7}, {"order": "Fe and Cr opposed to Ni (spins opposed in all of the Fe3–Ni2 pairs at 2.87 Å, all of the Fe1–Ni1 pairs at 2.91 Å, all of the Cr–Ni1 pairs at 2.91 Å and all of the Fe2–Ni2 pairs at 2.93 Å)", "energy_meV_per_magnetic_atom": -1.0}, {"order": "parallel spins", "energy_meV_per_magnetic_atom": 0}, {"order": "Cr opposed to Ni and Fe (spins opposed in none of the Fe3–Ni2 pairs at 2.87 Å, none of the Fe1–Ni1 pairs at 2.91 Å, all of the Cr–Ni1 pairs at 2.91 Å and none of the Fe2–Ni2 pairs at 2.93 Å)", "energy_meV_per_magnetic_atom": 8.3}, {"order": "Fe opposed to Ni (spins opposed in all of the Fe3–Ni2 pairs at 2.87 Å, all of the Fe1–Ni1 pairs at 2.91 Å, none of the Cr–Ni1 pairs at 2.91 Å and all of the Fe2–Ni2 pairs at 2.93 Å)", "energy_meV_per_magnetic_atom": 8.8}]}, "structure": {"cell": {"a": 8.515, "c": 20.294}, "sites": [["Ni", "3a", 0, 0, -0.0005], ["Ni", "3a", 0, 0, 0.5003], ["Fe", "3a", 0, 0, 0.1427], ["Fe", "3a", 0, 0, 0.3557], ["Fe", "3a", 0, 0, 0.642], ["Cr", "3a", 0, 0, 0.8562], ["P", "9b", 0.0387, 0.369, 0.9149], ["P", "9b", 0.0401, 0.6684, 0.4153], ["O", "9b", -0.0068, 0.1964, 0.3109], ["O", "9b", 0.0095, 0.8186, 0.8111], ["O", "9b", 0.0103, 0.1721, 0.9211], ["O", "9b", 0.0232, 0.8371, 0.428], ["O", "9b", 0.1455, 0.4602, 0.8535], ["O", "9b", 0.1466, 0.6834, 0.3544], ["O", "9b", 0.1646, 0.4838, 0.2396], ["O", "9b", 0.1668, 0.685, 0.7402]], "relaxed_in": "r²SCAN+U (U = 2.4 eV on Ni, 2.5 eV on Fe and 1 eV on Cr)", "starting_structure": "a calculated one from the Materials Project"}, "ground_state": {"method": "r²SCAN+U", "program": "dft", "energy_above_hull_meV_per_atom": 42}, "notes_on_the_results": {"notes": ["By their coarse meshes of k-points, the list's energies can be several meV off.", "The magnetic order is undecided, since the lowest states are too close to rank with confidence. One of them has opposed spins and no net moment, and the values are for another. Spins are parallel out to 2.91 Å, and opposed in all of the Fe2–Ni2 pairs at 2.93 Å.", "This is the lowest state found from 55 collinear starts. The list's distances and energies, per Ni or Fe or Cr atom, are from rougher runs with fewer k-points, on the structure relaxed from parallel spins. With the full k-points, and relaxed only where that promised a gain, this state lies 8.7 meV per Ni or Fe or Cr atom below parallel spins. Relaxing this order promised next to no gain, so its structure is the one to which the parallel start relaxed. The gap depends on the order: in r²SCAN+U and on the same k-points, another state, with opposed spins and no net moment, has a gap that is 0.05 eV wider. The list leaves out further states, from −6.8 up.", "The electrons with a U may settle in several states, and this is the lowest that a search found in this cell."]}}